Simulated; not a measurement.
{"formula": "Na(H3PO4)(H2PO4)", "space_group": "P2_1/c", "property": "relaxed structure and formation energy", "method": {"name": "r²SCAN", "program": "dft", "known_error": "On oxides and halides in our tests, it missed measured formation enthalpies by 0.07 eV per atom and volumes by 1% on average. Its competing phases and elements may have used any of our builds. Put on one zero, their energies agreed within 0.13 meV per atom in nine of ten, but about one magnetic run in fifty ended in another state."}, "notes": ["The hull is built from a list of measured and predicted phases of these elements, in the same method. Most of those were relaxed by a learned potential and then loosely by DFT, which in a few left the potential's cell as it was.", "The formation energy leaves out zero-point energy, which matters with so much hydrogen.", "A label such as H1 counts that element's sites, in the structure's order.", "The formation energy is relative to bcc Na, H₂ molecules, black P (measured enthalpies usually start from red P or else from white P, which lies higher) and O₂ molecules.", "Our list of phases has no other structure of this formula, so none was compared.", "The gap in r²SCAN is typically 20 to 30% too narrow, by our tests."], "structure": {"cell": {"a": 8.479, "b": 7.79, "c": 10.399, "beta": 90.66}, "sites": [["Na", "4e", 0.2209, 0.0878, 0.1635], ["H", "4e", 0.0411, 0.598, 0.8998], ["H", "4e", 0.1697, 0.7073, 0.1904], ["H", "4e", 0.1915, 0.0377, 0.8595], ["H", "4e", 0.4366, 0.1546, 0.5206], ["H", "4e", 0.4745, 0.6683, 0.6655], ["P", "4e", 0.0392, 0.2413, 0.43], ["P", "4e", 0.4143, 0.5068, 0.1921], ["O", "4e", 0.0034, 0.2138, 0.5758], ["O", "4e", 0.106, 0.0859, 0.3658], ["O", "4e", 0.1136, 0.696, 0.6422], ["O", "4e", 0.1505, 0.1014, 0.9403], ["O", "4e", 0.259, 0.5561, 0.2533], ["O", "4e", 0.3842, 0.1576, 0.6074], ["O", "4e", 0.463, 0.547, 0.7008], ["O", "4e", 0.4864, 0.65, 0.1145]], "relaxed_in": "r²SCAN", "before_relaxation": {"source": "a measured one, of the deuterated compound, from the Crystallography Open Database", "space_group": "P2_1/c", "cell": {"a": 8.495, "b": 7.854, "c": 10.352, "beta": 90.67}, "sites": [["Na", "4e", 0.2221, 0.0868, 0.1639], ["H", "4e", 0.035, 0.613, 0.901], ["H", "4e", 0.164, 0.722, 0.181], ["H", "4e", 0.177, 0.044, 0.87], ["H", "4e", 0.427, 0.152, 0.545], ["H", "4e", 0.475, 0.654, 0.669], ["P", "4e", 0.0383, 0.2416, 0.4295], ["P", "4e", 0.4155, 0.5049, 0.1939], ["O", "4e", 0.0012, 0.214, 0.5752], ["O", "4e", 0.104, 0.0878, 0.3655], ["O", "4e", 0.1136, 0.6959, 0.6423], ["O", "4e", 0.1488, 0.1035, 0.9398], ["O", "4e", 0.2611, 0.5539, 0.2545], ["O", "4e", 0.3857, 0.1575, 0.6091], ["O", "4e", 0.464, 0.5492, 0.6984], ["O", "4e", 0.4879, 0.6464, 0.1168]]}}, "values": {"formation_energy_eV_per_atom": -1.775, "energy_above_hull_meV_per_atom": 0, "cohesive_energy_eV_per_atom": 4.42, "band_gap_eV": 6.41, "gap_is_direct": true, "least_direct_gap_eV": 6.41, "density_g_per_cm3": 2.11, "volume_Å3_per_atom": 10.73, "magnetic_order": "none", "dimensions_of_bonding": 3, "is_polar": false, "nearest_neighbours_Å": {"H–O": 1.01, "P–O": 1.5, "Na–O": 2.33}, "neighbours": {"Na": "6 O at 2.33 to 2.57 Å", "H1, H2, H4 and H5": "1 O at 1.01 to 1.02 Å, facing 1 O at 1.52 to 1.58 Å (O–H···O 176 to 179°)", "H3": "1 O at 1.04 Å, facing 1 O at 1.45 Å (O–H···O 175°)", "P1 and P2": "4 O at 1.50 to 1.57 Å", "O1, O3, O4, O6 and O7": "1 H at 1.01 to 1.04 Å, 1 P at 1.55 to 1.57 Å and 1 Na at 2.33 to 2.57 Å", "O2": "1 P at 1.50 Å and 1 Na at 2.33 Å", "O5": "1 H at 1.45 Å (bonded to another atom) and 1 P at 1.52 Å", "O8": "1 P at 1.51 Å"}, "lowest_mixture_of_other_formulas": [{"formula": "H3PO4", "space_group": "P2_1/c", "share_of_atoms": 0.5, "formation_energy_eV_per_atom": -1.61, "structure_is_from": "the Materials Project"}, {"formula": "NaH2PO4", "space_group": "P2_1/c", "share_of_atoms": 0.5, "formation_energy_eV_per_atom": -1.922, "structure_is_from": "the Materials Project"}], "energy_above_that_mixture_meV_per_atom": -9}, "measured": ["Measured at an unlisted temperature: a = 8.495 Å, b = 7.854 Å, c = 10.352 Å and β = 90.67° (Journal of Molecular Structure 516, 185, 2000; COD 1520827). That crystal had deuterium in place of hydrogen. The relaxed volume is 0.6% smaller. In the measured cell, the relaxed fractional coordinates put every atom but H within 0.04 Å of its measured place, and every H within 0.27 Å. A measured place of H is often rough, above all where it was found with X-rays, which hardly see H and put it too near the atom that it is bonded to.", "Measured on NaH3P2O7(H2O) (phase not stated): formation enthalpy -670.6 kcal/mol, or -1.818 eV/atom (298 K).", "Measured on NaH3P2O7(H2O) (phase not stated): formation enthalpy -670.6 kcal/mol (298 K).", "Measured: volume 10.69 Å³/atom (diffraction).", "Measured: volume 10.79 Å³/atom (diffraction)."], "notes_on_the_results": {"notes": ["DFT reaches this structure both by itself and after a learned potential has taken the relaxation's first steps. No distortion of lower symmetry was looked for, except any that an order of spins or orbitals brings, so the crystal may be unstable against one.", "Through its 6 O, Na shares an edge with 1 P, and corners with 4 P. Through its 4 O, P1 shares an edge with 1 Na, and corners with 2 Na. Through its 4 O, P2 shares corners with 2 Na.", "The relaxed crystal is itself among the listed phases, one from the Materials Project, and the Materials Project or the COD lists a sample in its space group.", "No moments survive from a start with parallel spins.", "The band gap is direct, at Γ."]}, "run_times": {"relaxation_and_ground_state": ["The learned potential PET-MAD, first guess at the structure, which DFT may not use (64 atoms): 17 s on 4 vCPUs (Intel Xeon).", "r²SCAN single point, 3 runs (64 atoms): from 17 s (18 k-points, spin-polarised) to 23 s (72 k-points) on 16 vCPUs (AMD EPYC), summing to 58 s.", "r²SCAN relaxation, 2 runs (64 atoms, 7 steps): 18 s (12 k-points) and 24 s (18 k-points) on 16 vCPUs (AMD EPYC).", "r²SCAN single point with band energies, 2 runs (64 atoms, 18 k-points): 11 s (bands at 5 k-points) and 38 s (bands at 58 k-points) on 16 vCPUs (AMD EPYC).", "Together these used 41 vCPU-minutes."]}}